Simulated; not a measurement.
{"formula": "La6Sn2Te3Se", "space_group": "C2/m", "property": "band gap", "method": {"name": "HSE06, without phonons or spin–orbit coupling, but for the values that name the coupling", "program": "dft", "known_error": "In our tests HSE06 closed several narrow gaps, of up to 0.3 eV, and an optical one of 0.75 eV. A zero can also be false where the real crystal has a lower symmetry."}, "notes": ["The calculation keeps the crystal's symmetry, so it could miss a gap that needs orbitals or charges to order, or atoms to pair."], "values": {"band_gap_eV": 0.0, "band_gap_with_spin_orbit_eV": 0.0}, "structure": {"cell": {"a": 19.919, "b": 4.571, "c": 9.117, "beta": 103.69}, "sites": [["La", "4i", 0.162, 0, 0.5873], ["La", "4i", 0.1689, 0, 0.0773], ["La", "4i", 0.4977, 0, 0.2605], ["Sn", "4i", 0.3353, 0, 0.1707], ["Te", "2a", 0, 0, 0], ["Te", "4i", 0.333, 0, 0.6658], ["Se", "2c", 0, 0, 0.5]], "relaxed_in": "r²SCAN+rVV10", "starting_structure": "a calculated one from the Alexandria database"}, "ground_state": {"method": "r²SCAN+rVV10", "program": "dft", "energy_above_hull_meV_per_atom": 19, "band_gap_eV": 0.0, "band_gap_with_spin_orbit_eV": 0.0, "magnetic_order": "none"}, "notes_on_the_results": {"notes": ["When HSE06 is made self-consistent with spin–orbit coupling, there is still no gap."]}, "run_times": {"this_property": ["HSE06 single point with band energies (12 atoms, 36 k-points, bands at 14 k-points): 40 s on 16 vCPUs (AMD EPYC).", "r²SCAN+SOC single point with band energies (12 atoms, 80 k-points, with a search for the band edges over many further k-points): 46 s on 16 vCPUs (AMD EPYC).", "HSE06+SOC single point with band energies (12 atoms, 36 k-points, bands at 4 k-points): 6.3 min on 32 vCPUs (Intel Xeon).", "r²SCAN single point (12 atoms, 24 k-points): 16 s on 4 vCPUs (Intel Xeon).", "r²SCAN single point (12 atoms, 240 k-points): 14 s on 16 vCPUs (AMD EPYC).", "r²SCAN single point with band energies (12 atoms, 135 k-points, bands at 196 k-points): 30 s on 16 vCPUs (AMD EPYC).", "Together these used 4.0 vCPU-hours."]}}